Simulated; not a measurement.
{"formula": "NaBaVO4", "space_group": "Cmcm", "property": "orbital make-up of the electronic states", "method": {"name": "r²SCAN, with Löwdin's projections of the states", "program": "our DFT code", "known_error": "In our tests on 61 crystals, our DFT code and VASP agreed within 0.05 eV on a centre and 1 point on a share nine times in ten, but another choice of orbitals often changes a share by 10 to 60% of itself, and typically moves a centre by 0.1 eV, or by 0.3 for an early metal's d and 0.7 for a metal's p."}, "notes": ["Our DFT code projects the states on free atoms' orbitals, made orthogonal by Löwdin's method, and our own script averages over energy, so counts and shares are approximate.", "A shell's centre is the mean energy of the middle 80% of its filled states, over all its element's atoms, and its marks are the means around their 10% and 90% points. Its count includes its share of the bonds, so a formally empty shell has one too.", "What a shell has below the lowest energy that is counted, as in the 2s bands of N, O and F, is left out, so its count can be short.", "Energies are from the valence-band top, and states are counted down to −12 eV, or −17 for Ba 5p. A shell may have gaps between its marks, so its centre is a mean and needn't be a level. Weight in a distant band can pull a mark far out, and the centre too.", "The shares of the highest filled and the lowest empty state are means over any states that are degenerate with them. Those within 0.3 eV can differ, since a flatter band nearby can outweigh that state.", "The rest of the states lies in shells that aren't named, such as most elements' outer s, or in no orbital, as between the atoms. Most metals' empty p shells aren't projected on, so their neighbours' counts and shares take in part of that weight.", "The empty d shell of Ba is projected on for the shares, and not for the counts.", "The d shell of Ba is wide enough to take in part of the neighbours' states, so its weight in the filled states can be too high.", "These states are calculated without spin–orbit coupling, which would split Ba 5p.", "The remaining notes are on the crystal's structure and ground state.", "In a chromate or an alkali metal's vanadate, the gap in r²SCAN can be too wide, as four were by 15 to 23% in our tests."], "values": {"filled_shells": {"Ba 5p": {"electrons_per_atom": 5.9, "centre_eV": -10.15, "lower_mark_eV": -10.4, "upper_mark_eV": -8.9}, "V 3d": {"electrons_per_atom": 3.0, "centre_eV": -2.82, "lower_mark_eV": -3.1, "upper_mark_eV": -2.3}, "O 2p": {"electrons_per_atom": 5.0, "centre_eV": -1.77, "lower_mark_eV": -3.0, "upper_mark_eV": -0.4}}, "shares_within_0.3_eV_of_the_valence_band_top_percent": {"O 2p": 96, "Ba 5d": 1, "V 3d": 1, "the rest": 3}, "shares_within_0.3_eV_of_the_conduction_band_bottom_percent": {"V 3d": 67, "O 2p": 20, "Ba 5d": 7, "the rest": 6}, "shares_of_the_highest_filled_state_percent": {"O 2p": 96, "the rest": 4}, "shares_of_the_lowest_empty_state_percent": {"V 3d": 64, "Ba 5d": 21, "O 2p": 14, "the rest": 1}}, "structure": {"cell": {"a": 6.365, "b": 9.853, "c": 7.632}, "sites": [["Na", "4c", 0, 0.3327, 0.25], ["Ba", "4a", 0, 0, 0], ["V", "4c", 0, 0.6377, 0.25], ["O", "8f", 0, 0.2666, 0.5648], ["O", "8g", 0.2174, 0.5318, 0.25]], "relaxed_in": "r²SCAN", "starting_structure": "a calculated one from the Open Quantum Materials Database"}, "ground_state": {"method": "r²SCAN", "program": "our DFT code", "energy_above_hull_meV_per_atom": 80, "magnetic_order": "none"}, "notes_on_the_results": {"notes": ["The highest energy at which Ba 5p holds most of the states is −9.88 eV, and the next band begins 6.60 eV above that."]}, "run_times": {"this_property": ["Our DFT code, r²SCAN single point with density of states, 2 runs (14 atoms, 100 k-points, 968-point k-mesh for the density of states): 34 to 42 s each on 16 vCPUs (Intel Xeon).", "Of these, the runs added for the analysis of the shells (methods run: r²SCAN) used 11 vCPU-minutes.", "Of these, the runs added for the analysis of the band edges (methods run: r²SCAN) used 9.1 vCPU-minutes.", "A calculation may also rest on runs that weren't added for it."]}}